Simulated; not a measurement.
{"formula": "Cs3Sn2I2Br5", "space_group": "I4/mmm", "property": "orbital make-up of the electronic states", "method": {"name": "r²SCAN+rVV10, with Löwdin's projections of the states", "program": "our DFT code", "known_error": "In our tests on 61 crystals, our DFT code and VASP agreed within 0.05 eV on a centre and 1 point on a share nine times in ten, but another choice of orbitals often changes a share by 10 to 60% of itself, and typically moves a centre by 0.1 eV, or by 0.3 for an early metal's d and 0.7 for a metal's p."}, "notes": ["Our DFT code projects the states on free atoms' orbitals, made orthogonal by Löwdin's method, and our own script averages over energy, so counts and shares are approximate.", "A shell's centre is the mean energy of the middle 80% of its filled states, over all its element's atoms, and its marks are the means around their 10% and 90% points. Its count includes its share of the bonds, so a formally empty shell has one too.", "Energies are from the valence-band top, and states are counted down to −17 eV. A shell may have gaps between its marks, so its centre is a mean and needn't be a level. Weight in a distant band can pull a mark far out, and the centre too.", "The shares of the highest filled and the lowest empty state are means over any states that are degenerate with them. Those within 0.3 eV can differ, since a flatter band nearby can outweigh that state.", "The rest of the states lies in shells that aren't named, such as most elements' outer s, or in no orbital, as between the atoms. Most metals' empty p shells aren't projected on, so their neighbours' counts and shares take in part of that weight.", "The empty d shell of Cs isn't projected on, so the other atoms' shares take in part of that weight.", "These states are calculated without spin–orbit coupling, which would split Br 4p, Cs 5p, I 5p and Sn 5p.", "The remaining notes are on the crystal's structure and ground state.", "With spin–orbit coupling a gap in r²SCAN+rVV10 is usually too narrow, so it needn't be nearer the real one than the gap without."], "caution": "The crystal's structure or ground state is in some doubt; see the notes after the results.", "structure": {"cell": {"a": 5.773, "c": 30.253}, "sites": [["Cs", "2a", 0, 0, 0], ["Cs", "4e", 0, 0, 0.1744], ["Sn", "4e", 0, 0, 0.4033], ["I", "4e", 0, 0, 0.3002], ["Br", "2b", 0, 0, 0.5], ["Br", "8g", 0, 0.5, 0.0918]], "relaxed_in": "r²SCAN+rVV10", "starting_structure": "a calculated one from the Alexandria database"}, "values": {"filled_shells": {"Cs 5p": {"electrons_per_atom": 6.0, "centre_eV": -8.99, "lower_mark_eV": -9.1, "upper_mark_eV": -8.9}, "Sn 5s": {"electrons_per_atom": 1.9, "centre_eV": -6.12, "lower_mark_eV": -9.3, "upper_mark_eV": -1.2}, "Sn 5p": {"electrons_per_atom": 1.6, "centre_eV": null, "lower_mark_eV": null, "upper_mark_eV": -2.3}, "I 5p": {"electrons_per_atom": 5.6, "centre_eV": -2.46, "lower_mark_eV": -3.5, "upper_mark_eV": -1.9}, "Br 4p": {"electrons_per_atom": 5.5, "centre_eV": -3.53, "lower_mark_eV": -5.4, "upper_mark_eV": -2.5}}, "shares_within_0.3_eV_of_the_valence_band_top_percent": {"Br 4p": 36, "Sn 5s": 35, "I 5p": 17, "Sn 5p": 8, "the rest": 3}, "shares_within_0.3_eV_of_the_conduction_band_bottom_percent": {"Sn 5p": 82, "Br 4p": 2, "I 5p": 2, "the rest": 14}, "shares_of_the_highest_filled_state_percent": {"Br 4p": 41, "Sn 5s": 38, "I 5p": 16, "Sn 5p": 2, "the rest": 2}, "shares_of_the_lowest_empty_state_percent": {"Sn 5p": 84, "I 5p": 1, "the rest": 14}}, "ground_state": {"method": "r²SCAN+rVV10", "program": "our DFT code", "energy_above_hull_meV_per_atom": 0, "magnetic_order": "none"}, "notes_on_the_results": {"notes": ["Part of Sn 5p lies far down, among the s bands, which pull its lower mark down to −15.3 eV, and can pull its centre too, which comes out at −5.64 eV, so neither is given as a value.", "The highest energy at which Cs 5p holds most of the states is −8.90 eV, and the next band begins 0.15 eV above that.", "The remaining notes are on the crystal's structure and ground state.", "At its size, the gap in r²SCAN+rVV10 is typically 20 to 40% too narrow, by our tests, and can be under half the real one."]}, "run_times": {"this_property": ["Our DFT code, r²SCAN+rVV10 single point with density of states (12 atoms, 5×5×5 k-mesh, 10×10×10 k-mesh for the density of states): 62 s on 16 vCPUs (Intel Xeon)."]}}